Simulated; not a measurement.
{"material": "CuAu(101) on ZrN(110) (rock salt structure)", "family": "metal films on conducting carbides and nitrides", "design": {"metal": "CuAu(101)", "substrate": "ZrN(110)"}, "interface": "CuAu(101) on ZrN(110) (rock salt structure)", "metal_structure": "L1₀", "model": "A clean film on a clean face, at 0 K. It is strained to a common cell with at least six of its atoms to a layer, and never to a smaller one or a multiple of that, even where the two lattices match, so it usually meets the face at many different sites. The work of adhesion is the work to part them, or twice the metal's surface energy if that is less. The contact angle follows from it by the Young–Dupré equation.", "method": "r²SCAN+rVV10 with PAW at 450 eV, in the DFT code. The learned potential PET-MAD searched for the face's reconstruction and the film's placing, and DFT relaxed the lowest that it found, with the ceramic's lower half held and the film's outer layers rigid. There is no dipole correction. Each material's crystal and surface energy, and an insulator's band edges, were calculated once beforehand, and aren't among this design's timed runs.", "check_against_measurements": {"summary": "The work of adhesion was compared with published wetting, mostly read at second hand (Samsonov 1980, Xiao 1996, Nicholas 1998, Frage 2002, and others). Nearly all is of liquid drops, whose works were divided by 0.78, the median ratio of the liquids' measured tensions to the calculated surface energies. Only six pairs on these crystals were scored, too few for a verdict. Changes between Ag, Cu, Co and Ni on TiN were 0.89 J/m² off, against 1.68 for predicting none. The one change of substrate was 2.7 J/m² off, against a single doubtful angle for Co on ZrN, so the least change is supported only for a change of metal. On TiN and TiC, Ag, Cu, Co and Sn came out 0.5 to 1.2 J/m² too high. Pairs that reacted in the laboratory or were disputed were left out, though some are allowed here, such as Co on TiC. The angle was not scored, and the height is unchecked. Those six are all on the rock salt structure. Two that were found later, Cu on Mo₂C and Ag on Ti₂SnC, were missed by 0.1 and 0.2 J/m². The second was calculated to wet fully, so its value is just twice silver's surface energy. The other structures are unchecked, as are films of Sb, Bi and compounds.", "properties": {"work of adhesion": {"bar": "missed, with an error in a change of 1.30 J/m² where at most 0.45 was allowed, on 4 independent changes where 8 were needed", "least_change_taken_as_resolved": "1.5 J/m²"}}}, "warnings": ["The film is perfectly ordered, and none of its elements is let gather at a face. Its contact angle is only formal."], "work_of_adhesion_J_per_m2": 2.81, "work_to_part_J_per_m2": 3.01, "work_to_part_before_sides_relax_J_per_m2": 3.55, "work_to_part_by_PET_MAD_J_per_m2": 2.39, "given_back_as_sides_relax_J_per_m2": {"film": 0.49, "ceramic": 0.06}, "contact_angle_degrees": 0, "metal_surface_energy_J_per_m2": 1.41, "ceramic_surface_energy_mean_of_both_faces_J_per_m2": 3.06, "first_layer_above_highest_ceramic_atom_angstrom": 2.18, "first_layer_to_nearest_ceramic_atom": {"Au–Zr": {"least_angstrom": 2.7, "mean_angstrom": 2.76, "film_atoms": 7, "film_atoms_near_the_least": 7, "near_means_within_angstrom": 0.35}, "Au–N": {"least_angstrom": 3.51, "mean_angstrom": 3.62, "film_atoms": 7, "film_atoms_near_the_least": 7, "near_means_within_angstrom": 0.35}, "Cu–Zr": {"least_angstrom": 2.98, "mean_angstrom": 3.04, "film_atoms": 7, "film_atoms_near_the_least": 7, "near_means_within_angstrom": 0.35}, "Cu–N": {"least_angstrom": 2.01, "mean_angstrom": 2.06, "film_atoms": 7, "film_atoms_near_the_least": 7, "near_means_within_angstrom": 0.35}}, "in_the_top_angstrom_of_a_cell_of_the_bare_face": "1 N and 1 Zr", "area_angstrom2": 88.9, "film_principal_strains": [0.009, -0.025], "angle_as_laid_between_film_shortest_in_plane_bond_and_face_shortest_repeat_degrees": 58.8, "k_mesh": [6, 2, 1], "crystals": ["CuAu is indexed in P4/mmm, with a = 2.845 Å, c = 3.533 Å, as DFT relaxed it. It started from the Crystallography Open Database's entry 9004223, which PET-MAD relaxed first."], "structure_relaxed_by_PET_MAD": {"cell_angstrom": [[0.0, 4.577, 0.0], [-19.419, 0.0, 0.0], [0.0, 0.0, 28.11]], "elements": ["Zr", "Zr", "Zr", "Zr", "Zr", "Zr", "N", "N", "N", "N", "N", "N", "Zr", "Zr", "Zr", "Zr", "Zr", "Zr", "N", "N", "N", "N", "N", "N", "Zr", "Zr", "Zr", "Zr", "Zr", "Zr", "N", "N", "N", "N", "N", "N", "Zr", "Zr", "Zr", "Zr", "Zr", "Zr", "N", "N", "N", "N", "N", "N", "Zr", "Zr", "Zr", "Zr", "Zr", "Zr", "N", "N", "N", "N", "N", "N", "Zr", "Zr", "Zr", "Zr", "Zr", "Zr", "N", "N", "N", "N", "N", "N", "Cu", "Cu", "Cu", "Cu", "Cu", "Cu", "Cu", "Au", "Au", "Au", "Au", "Au", "Au", "Au", "Cu", "Cu", "Cu", "Cu", "Cu", "Cu", "Cu", "Au", "Au", "Au", "Au", "Au", "Au", "Au", "Cu", "Cu", "Cu", "Cu", "Cu", "Cu", "Cu", "Au", "Au", "Au", "Au", "Au", "Au", "Au", "Cu", "Cu", "Cu", "Cu", "Cu", "Cu", "Cu", "Au", "Au", "Au", "Au", "Au", "Au", "Au"], "positions_angstrom": [[-14.563, 2.29, 5.529], [-11.327, 2.29, 5.529], [-8.09, 2.29, 5.529], [-4.854, 2.29, 5.529], [-1.617, 2.29, 5.529], [-17.8, 2.29, 5.529], [-14.564, 0.0, 5.5], [-11.327, 0.0, 5.5], [-8.091, 0.0, 5.5], [-4.854, 0.0, 5.5], [-1.617, 0.0, 5.5], [-17.8, 0.0, 5.5], [-16.182, 0.001, 6.931], [-12.945, 0.001, 6.931], [-9.708, 0.001, 6.931], [-6.472, 0.001, 6.931], [-3.235, 0.001, 6.931], [-19.418, 0.001, 6.931], [-16.182, 2.29, 6.994], [-12.945, 2.29, 6.994], [-9.709, 2.29, 6.994], [-6.472, 2.29, 6.994], [-3.236, 2.29, 6.994], [-19.418, 2.29, 6.994], [-14.564, 2.289, 8.634], [-11.328, 2.289, 8.634], [-8.091, 2.289, 8.634], [-4.855, 2.289, 8.634], [-1.618, 2.289, 8.634], [-17.801, 2.289, 8.634], [-14.564, 0.0, 8.634], [-11.328, 0.0, 8.634], [-8.091, 0.0, 8.634], [-4.855, 0.0, 8.634], [-1.618, 0.0, 8.634], [-17.801, 0.0, 8.634], [-16.182, 0.0, 10.275], [-12.948, 0.0, 10.271], [-9.715, 0.0, 10.275], [-6.474, 0.0, 10.294], [-3.24, 0.0, 10.304], [-0.004, 0.0, 10.292], [-16.177, 2.288, 10.255], [-12.946, 2.288, 10.247], [-9.714, 2.288, 10.255], [-6.47, 2.288, 10.28], [-3.237, 2.288, 10.288], [-0.003, 2.288, 10.279], [-14.55, 2.287, 11.924], [-11.347, 2.287, 11.925], [-8.131, 2.287, 11.93], [-4.878, 2.287, 11.948], [-1.604, 2.287, 11.948], [-17.768, 2.287, 11.93], [-14.553, -0.004, 11.924], [-11.343, -0.004, 11.923], [-8.116, -0.004, 11.942], [-4.876, -0.004, 11.964], [-1.602, -0.003, 11.963], [-17.78, -0.004, 11.941], [-16.148, -0.003, 13.476], [-12.948, -0.005, 13.483], [-9.748, -0.004, 13.475], [-6.516, -0.004, 13.484], [-3.239, 0.0, 13.473], [-19.381, -0.001, 13.48], [-16.142, 2.285, 13.376], [-12.945, 2.287, 13.381], [-9.749, 2.286, 13.377], [-6.521, 2.285, 13.405], [-3.233, 2.285, 13.461], [-19.374, 2.284, 13.401], [-7.148, 2.304, 15.38], [-9.985, 2.305, 15.425], [-12.945, 2.307, 15.451], [-15.9, 2.306, 15.423], [-18.727, 2.308, 15.366], [-21.366, 2.32, 15.18], [-23.937, 2.315, 15.158], [-8.582, 4.592, 15.976], [-11.454, 4.594, 15.906], [-14.425, 4.594, 15.907], [-17.291, 4.594, 15.983], [-20.012, 4.595, 16.12], [-22.646, 4.6, 16.193], [-25.276, 4.592, 16.12], [-7.378, 4.579, 18.308], [-10.144, 4.549, 18.233], [-12.934, 4.536, 18.197], [-15.723, 4.55, 18.236], [-18.49, 4.582, 18.311], [-21.257, 4.606, 18.379], [-24.028, 4.606, 18.379], [-8.77, 2.247, 17.906], [-11.543, 2.229, 17.884], [-14.319, 2.229, 17.886], [-17.093, 2.248, 17.908], [-19.865, 2.266, 17.95], [-22.641, 2.272, 17.976], [-25.418, 2.263, 17.957], [-7.383, 1.583, 20.394], [-10.157, 1.583, 20.394], [-12.931, 1.583, 20.394], [-15.706, 1.583, 20.394], [-18.48, 1.583, 20.394], [-21.254, 1.583, 20.394], [-24.028, 1.583, 20.394], [-8.77, 3.872, 20.394], [-11.544, 3.872, 20.394], [-14.318, 3.872, 20.394], [-17.093, 3.872, 20.394], [-19.867, 3.872, 20.394], [-22.641, 3.872, 20.394], [-25.415, 3.872, 20.394], [-7.383, 3.384, 22.61], [-10.157, 3.384, 22.61], [-12.931, 3.384, 22.61], [-15.706, 3.384, 22.61], [-18.48, 3.384, 22.61], [-21.254, 3.384, 22.61], [-24.028, 3.384, 22.61], [-8.77, 1.095, 22.61], [-11.544, 1.095, 22.61], [-14.318, 1.095, 22.61], [-17.093, 1.095, 22.61], [-19.867, 1.095, 22.61], [-22.641, 1.095, 22.61], [-25.415, 1.095, 22.61]]}, "structure_relaxed_by_DFT": {"cell_angstrom": [[0.0, 4.577, 0.0], [-19.419, 0.0, 0.0], [0.0, 0.0, 28.11]], "elements": ["Zr", "Zr", "Zr", "Zr", "Zr", "Zr", "N", "N", "N", "N", "N", "N", "Zr", "Zr", "Zr", "Zr", "Zr", "Zr", "N", "N", "N", "N", "N", "N", "Zr", "Zr", "Zr", "Zr", "Zr", "Zr", "N", "N", "N", "N", "N", "N", "Zr", "Zr", "Zr", "Zr", "Zr", "Zr", "N", "N", "N", "N", "N", "N", "Zr", "Zr", "Zr", "Zr", "Zr", "Zr", "N", "N", "N", "N", "N", "N", "Zr", "Zr", "Zr", "Zr", "Zr", "Zr", "N", "N", "N", "N", "N", "N", "Cu", "Cu", "Cu", "Cu", "Cu", "Cu", "Cu", "Au", "Au", "Au", "Au", "Au", "Au", "Au", "Cu", "Cu", "Cu", "Cu", "Cu", "Cu", "Cu", "Au", "Au", "Au", "Au", "Au", "Au", "Au", "Cu", "Cu", "Cu", "Cu", "Cu", "Cu", "Cu", "Au", "Au", "Au", "Au", "Au", "Au", "Au", "Cu", "Cu", "Cu", "Cu", "Cu", "Cu", "Cu", "Au", "Au", "Au", "Au", "Au", "Au", "Au"], "positions_angstrom": [[-14.563, 2.29, 5.529], [-11.327, 2.29, 5.529], [-8.09, 2.29, 5.529], [-4.854, 2.29, 5.529], [-1.617, 2.29, 5.529], [-17.8, 2.29, 5.529], [-14.564, 0.0, 5.5], [-11.327, 0.0, 5.5], [-8.091, 0.0, 5.5], [-4.854, 0.0, 5.5], [-1.617, 0.0, 5.5], [-17.8, 0.0, 5.5], [-16.182, 0.001, 6.931], [-12.945, 0.001, 6.931], [-9.708, 0.001, 6.931], [-6.472, 0.001, 6.931], [-3.235, 0.001, 6.931], [-19.418, 0.001, 6.931], [-16.182, 2.29, 6.994], [-12.945, 2.29, 6.994], [-9.709, 2.29, 6.994], [-6.472, 2.29, 6.994], [-3.236, 2.29, 6.994], [-19.418, 2.29, 6.994], [-14.564, 2.289, 8.634], [-11.328, 2.289, 8.634], [-8.091, 2.289, 8.634], [-4.855, 2.289, 8.634], [-1.618, 2.289, 8.634], [-17.801, 2.289, 8.634], [-14.564, 0.0, 8.634], [-11.328, 0.0, 8.634], [-8.091, 0.0, 8.634], [-4.855, 0.0, 8.634], [-1.618, 0.0, 8.634], [-17.801, 0.0, 8.634], [-16.181, -0.002, 10.286], [-12.947, -0.002, 10.28], [-9.713, -0.002, 10.284], [-6.473, -0.001, 10.297], [-3.237, -0.0, 10.304], [-0.001, -0.001, 10.299], [-16.178, 2.287, 10.246], [-12.946, 2.287, 10.236], [-9.715, 2.287, 10.244], [-6.474, 2.288, 10.262], [-3.237, 2.288, 10.274], [0.001, 2.288, 10.264], [-14.546, 2.286, 11.9], [-11.346, 2.286, 11.899], [-8.131, 2.287, 11.918], [-4.878, 2.289, 11.95], [-1.599, 2.289, 11.949], [-17.763, 2.287, 11.92], [-14.55, -0.002, 11.883], [-11.342, -0.002, 11.882], [-8.123, -0.002, 11.899], [-4.871, -0.0, 11.926], [-1.606, 0.0, 11.926], [-17.771, -0.002, 11.901], [-16.134, -0.002, 13.45], [-12.945, -0.003, 13.46], [-9.758, -0.003, 13.45], [-6.524, -0.0, 13.434], [-3.239, 0.002, 13.432], [-19.372, -0.0, 13.435], [-16.141, 2.285, 13.366], [-12.945, 2.284, 13.364], [-9.75, 2.285, 13.365], [-6.52, 2.286, 13.392], [-3.24, 2.287, 13.451], [-19.377, 2.286, 13.398], [-7.187, 2.298, 15.315], [-10.019, 2.289, 15.37], [-12.938, 2.283, 15.379], [-15.857, 2.29, 15.369], [-18.677, 2.3, 15.319], [-21.332, 2.316, 15.142], [-23.941, 2.314, 15.162], [-8.592, 4.581, 15.945], [-11.463, 4.573, 15.89], [-14.413, 4.573, 15.891], [-17.275, 4.582, 15.953], [-20.0, 4.592, 16.068], [-22.639, 4.6, 16.131], [-25.281, 4.591, 16.061], [-7.374, 4.623, 18.242], [-10.139, 4.616, 18.185], [-12.935, 4.611, 18.162], [-15.729, 4.616, 18.188], [-18.495, 4.623, 18.246], [-21.257, 4.634, 18.302], [-24.032, 4.633, 18.3], [-8.766, 2.293, 17.819], [-11.544, 2.293, 17.784], [-14.326, 2.293, 17.785], [-17.104, 2.292, 17.823], [-19.876, 2.293, 17.871], [-22.645, 2.295, 17.895], [-25.413, 2.293, 17.866], [-7.386, 1.571, 20.289], [-10.16, 1.571, 20.289], [-12.934, 1.571, 20.289], [-15.708, 1.571, 20.289], [-18.482, 1.571, 20.289], [-21.257, 1.571, 20.289], [-24.031, 1.571, 20.289], [-8.773, 3.86, 20.289], [-11.547, 3.86, 20.289], [-14.321, 3.86, 20.289], [-17.095, 3.86, 20.289], [-19.87, 3.86, 20.289], [-22.644, 3.86, 20.289], [-25.418, 3.86, 20.289], [-7.386, 3.372, 22.505], [-10.16, 3.372, 22.505], [-12.934, 3.372, 22.505], [-15.708, 3.372, 22.505], [-18.482, 3.372, 22.505], [-21.257, 3.372, 22.505], [-24.031, 3.372, 22.505], [-8.773, 1.083, 22.505], [-11.547, 1.083, 22.505], [-14.321, 1.083, 22.505], [-17.095, 1.083, 22.505], [-19.87, 1.083, 22.505], [-22.644, 1.083, 22.505], [-25.418, 1.083, 22.505]]}, "work_of_adhesion_is_capped": "The calculated work to part is larger than the metal's own work of cohesion, so the work of adhesion is the latter. The work to part is the interface's, and a margin of under about 0.1 J/m² doesn't settle which would break first.", "run_times": ["search of a film's placings with PET-MAD (128 atoms): 182 s on 16 vCPUs (AMD EPYC).", "r²SCAN+rVV10 relaxation of a slab, 5 runs (56 to 128 atoms): 49 to 877 s each on 16 vCPUs (AMD EPYC, Intel Xeon)."]}